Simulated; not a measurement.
{"material": "amorphous Ga₀.₉La₀.₁O₁.₂₉N₀.₁₄ on 4H-SiC", "family": "amorphous insulators on GaN and silicon carbide", "design": {"channel": "4H-SiC", "host": "Ga", "guest": "La", "share": 0.1, "nitrogen": 0.1}, "what": "band alignment of amorphous Ga₀.₉La₀.₁O₁.₂₉N₀.₁₄ on 4H-SiC(0001)", "method": "The line-up is the mean of 10 stacks in r²SCAN, and the insulator's edges are the median of 6 vibrating cells in dielectric-dependent PBE0. All were quenched with the learned potential PET-MAD. The channel's edges are HSE06's, with spin–orbit coupling. The code is our DFT code, but for the channel's lattice and spin–orbit shift and the permittivity, which are VASP's. The interfaces are abrupt, with no interlayer. A stack has a gap if r²SCAN gives it over 0.3 eV at its one k-point. The others are averaged in, and the barriers are unsound if they are the majority. The optical permittivity is from r²SCAN in VASP.", "check_against_measurements": {"summary": "Barriers for holes were compared with 18 photoemission values from three groups, mostly of simple oxides on GaN. A change of insulator within one group's values was 0.63 eV off, against 1.03 eV for predicting no change, but among the metal oxides alone it was hardly better than predicting no change. Barriers for electrons failed the same check (1.6 eV off, no better than no change), and oxynitrides, the interface's own dipole and the other properties are unchecked.", "properties": {"barrier for holes": {"bar": "missed, with an error in a change of 0.63 eV, where 0.5 was allowed and predicting no change gives 1.03", "least_change_taken_as_resolved": "0.65 eV"}}, "failed": {"barrier for electrons": "an error in a change of 1.63 eV, against a bar of 0.50 and 1.60 for predicting no change"}}, "known_limit": "Against 12 measured cases on GaN and SiC, ten of this method's conduction edges were within about 0.8 eV, as often high as low. MgO's was about 3 eV too low, and that of an oxide of Al and Ti 1.5 eV too high. So a change in the barrier for electrons between insulators was no better than predicting none.", "caveats": ["By our own rule, a cell is partly crystallised if its cations' strongest Bragg peak is over half a perfect crystal's. Glassy ones have 0.15 to 0.4 of it, and some lie between.", "The hybrid's gaps of these glasses can miss those of real films by about 2 eV either way. Silica's is 9.9 eV against a measured 8.9 (Afanas'ev and Stesmans, 2000), and MgO's barriers on GaN are 2.3 eV for holes and 0.1 for electrons, against a measured 1.2 and 2.8 (Supardan and colleagues, 2019)."], "percent_of_stacks_with_a_gap": 100.0, "channel_gap_ev": 3.137, "values": {"electron_barrier_ev": -0.795, "hole_barrier_ev": 2.155, "insulator_gap_ev": 4.497, "density_g_cm3": 5.159, "optical_permittivity": 3.618}, "standard_errors_of_sampling": {"electron_barrier_ev": 0.16, "hole_barrier_ev": 0.175, "insulator_gap_ev": 0.081, "density_g_cm3": 0.059, "optical_permittivity": 0.041}, "partly_crystallised_but_counted_with_the_rest": {"stacks": "0 of 10", "cells_of_the_glass": "0 of 6"}, "definitions": "The barrier for holes is the channel's valence edge less the insulator's, and that for electrons is the insulator's conduction edge less the channel's. By our own rule, the glass's valence edge passes over one filled level for every 20 anions, which in oxides usually puts it 0.2 to 0.7 eV under the highest, and with nitrogen can put it further. Its conduction edge passes over up to as many empty levels that are spread over fewer than ten atoms.", "run_times": ["r²SCAN and HSE06 on the channel's crystal in our DFT code (8 atoms): 8 s on 16 vCPUs (Intel Xeon).", "melt, quench and vibrations of the glass with PET-MAD, 6 runs (119 atoms): 1,901 to 2,742 s each on 4 vCPUs (AMD EPYC).", "r²SCAN relaxation of the glass in our DFT code, 6 runs (119 atoms): 201 to 682 s each on 16 vCPUs (AMD EPYC, Intel Xeon).", "levels of the glass in our DFT code, once with HSE06 and twice with dielectric-dependent PBE0, 6 runs (119 atoms): 408 to 1,055 s each on 16 vCPUs (AMD EPYC, Intel Xeon).", "melt and quench of the insulator on the channel with PET-MAD, 10 runs (296 atoms): 1,082 to 1,491 s each on 16 vCPUs (AMD EPYC).", "r²SCAN relaxation of the stack in our DFT code, 10 runs (392 atoms): 239 to 1,221 s each on 16 vCPUs (AMD EPYC, Intel Xeon)."]}